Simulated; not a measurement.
{"formula": "Ta2S", "space_group": "Pbcm", "property": "vacancy", "of": {"defect": "Ta vacancy", "site": ["Ta", "8e", 0.0956, 0.6045, 0.5908], "charge": 0}, "method": {"name": "r²SCAN supercell, relaxed in a fixed cell", "program": "dft", "known_error": "In 25 pure metals the vacancy's energy was 0.3 eV from the measured one on average and up to 1.1 eV off; no alloy or metallic compound was checked, and of magnetic compounds only two oxides, whose O vacancies were 0.3 and 0.9 eV too high."}, "notes": ["It is in a supercell of 72 atoms that repeats every 9.3 Å.", "In the compound the chemical potential of Ta is at most its element's, and wherever it is lower, the vacancy costs less by as much.", "An element's sites are numbered in the order in which the structure lists them.", "The values leave out spin–orbit coupling."], "values": {"formation_energy_with_its_atom_put_in_its_element_eV": 2.62, "the_same_with_no_atom_moved_eV": 2.84, "element_as": "bcc Ta (space group Im-3m)", "change_of_net_moment_muB": 0.0}, "structure": {"cell": {"a": 7.387, "b": 5.616, "c": 15.252}, "sites": [["Ta", "4d", 0.0088, 0.1329, 0.25], ["Ta", "4d", 0.3498, 0.8718, 0.25], ["Ta", "8e", 0.0956, 0.6045, 0.5908], ["Ta", "8e", 0.2822, 0.1043, 0.6544], ["S", "4c", 0.1778, 0.25, 0], ["S", "8e", 0.4126, 0.7334, 0.5982]], "relaxed_in": "r²SCAN", "starting_structure": "a measured one from the Crystallography Open Database"}, "ground_state": {"method": "r²SCAN", "program": "dft", "energy_above_hull_meV_per_atom": 27, "magnetic_order": "none"}, "notes_on_the_results": {"notes": ["Of the sites that DFT relaxed, the cheapest is Ta3.", "Relaxing moves the nearest atoms: 3 S by 0.04 Å inwards on average; 2 Ta by 0.06 Å inwards on average.", "A learned potential (PET-OMat) gave DFT its first guesses. It also pushed the atoms around this vacancy to look for other minima, and the lowest that it reached in that way led DFT to a higher form. Also relaxed: Ta3 from a pushed guess, 0.25 eV higher (its largest move is S's 1.82 Å and its shortest new contact is S–Ta at 2.57 Å); Ta4, 0.74 eV higher (its largest move is Ta's 0.10 Å); Ta2, 0.79 eV higher (its largest move is S's 0.55 Å). That comparison is only on the relaxation's coarser k-points. A further site was relaxed only with that potential, which puts Ta1 higher, though it can misrank them.", "The remaining notes are on the crystal's structure and ground state.", "An estimate puts this formula's other structure higher. It rests on a stored DFT result in the DFT code's r²SCAN+rVV10, shifted by a fit to the scale of the DFT code's r²SCAN. Only the shift depends on a structure that a learned potential relaxed."]}, "run_times": {"this_property": ["The learned potential PET-OMat, relaxations of a supercell with a vacancy (71 atoms, 4 defect positions): 32 s on 16 vCPUs (Intel Xeon).", "r²SCAN relaxation in a fixed cell, 6 runs (16 k-points): from 79 s (72 atoms, 5 steps) to 2.5 min (71 atoms, 7 steps) on 16 vCPUs (AMD EPYC), summing to 11 min.", "r²SCAN single point, 15 runs: from 46 s (36 atoms, 288 k-points) to 6.4 min (71 atoms, 144 k-points) on 16 vCPUs (AMD EPYC), summing to 32 min.", "r²SCAN single point (36 atoms, 32 k-points): 36 s on 4 vCPUs (AMD EPYC).", "Together these used 12 vCPU-hours.", "Its runs, timed or not, include those on the perfect crystal, but not any shared ones behind its element's energy."]}}